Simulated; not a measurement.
{"formula": "YRh2In", "space_group": "P4/mmm", "property": "orbital make-up of the electronic states", "method": {"name": "r²SCAN, with Löwdin's projections of the states", "program": "our DFT code", "known_error": "In our tests on 61 crystals, our DFT code and VASP agreed within 0.05 eV on a centre and 1 point on a share nine times in ten, but another choice of orbitals often changes a share by 10 to 60% of itself, and typically moves a centre by 0.1 eV, or by 0.3 for an early metal's d and 0.7 for a metal's p."}, "notes": ["Our DFT code projects the states on free atoms' orbitals, made orthogonal by Löwdin's method, and our own script averages over energy, so counts and shares are approximate.", "A shell's centre is the mean energy of the middle 80% of its filled states, over all its element's atoms, and its marks are the means around their 10% and 90% points. Its count includes its share of the bonds, so a formally empty shell has one too.", "Energies are from the Fermi level, and states are counted down to −12 eV, or −17 for Y 4d, In 5s and In 5p. A shell may have gaps between its marks, so its centre is a mean and needn't be a level. Weight in a distant band can pull a mark far out, and the centre too.", "Densities of states are of both spins, and are converged to about 5%, except beside narrow peaks and in dips. Those at the Fermi level are averaged over about 0.1 eV, so beside a steep edge they take in its tail.", "The rest of the states lies in shells that aren't named, such as most elements' outer s, or in no orbital, as between the atoms. Most metals' empty p shells aren't projected on, so their neighbours' counts and shares take in part of that weight.", "The d shell of Y is wide enough to take in part of the neighbours' states, so its weight in the filled states and at the Fermi level can be too high.", "These states are calculated without spin–orbit coupling, which would split In 5p."], "values": {"filled_shells": {"Y 4d": {"electrons_per_atom": 2.0, "centre_eV": -2.53, "lower_mark_eV": -4.3, "upper_mark_eV": -0.8}, "Rh 4d": {"electrons_per_atom": 8.4, "centre_eV": -2.35, "lower_mark_eV": -3.7, "upper_mark_eV": -1.2}, "In 5s": {"electrons_per_atom": 1.0, "centre_eV": -6.54, "lower_mark_eV": -8.3, "upper_mark_eV": -3.0}, "In 5p": {"electrons_per_atom": 2.0, "centre_eV": -3.49, "lower_mark_eV": -6.5, "upper_mark_eV": -0.9}}, "states_at_the_fermi_level_per_eV_per_atom": 0.51, "mean_states_per_eV_per_atom_in_ranges_from_the_fermi_level": {"−1.5 to 0 eV": 0.66, "−0.3 to 0 eV": 0.45, "0 to 0.3 eV": 0.39, "0 to 1.5 eV": 0.47}, "shares_at_the_fermi_level_percent": {"Rh 4d": 53, "Y 4d": 22, "In 5p": 14, "In 5s": 1, "the rest": 10}, "states_at_the_fermi_level_per_eV_per_atom_of_its_element": {"Y 4d": 0.44, "Rh 4d": 0.54, "In 5s": 0.025, "In 5p": 0.29}}, "structure": {"cell": {"a": 3.352, "c": 6.455}, "sites": [["Y", "1a", 0, 0, 0], ["Rh", "2h", 0.5, 0.5, 0.2669], ["In", "1b", 0, 0, 0.5]], "relaxed_in": "r²SCAN", "starting_structure": "a calculated one from the Alexandria database"}, "ground_state": {"method": "r²SCAN", "program": "our DFT code", "energy_above_hull_meV_per_atom": 96, "magnetic_order": "none"}, "notes_on_the_results": {"notes": ["Within 1.5 eV of the Fermi level the density of states, per eV and atom and averaged over about 0.1 eV, is highest (2.51) at the lower end of that range. Within 1.5 eV of the Fermi level it is lowest (0.30) at −0.40 eV.", "The remaining notes are on the crystal's structure and ground state.", "The crystal lies 96 meV per atom above another structure of this formula, one from the Materials Project in space group Fm-3m."]}, "run_times": {"this_property": ["Our DFT code, r²SCAN single point with density of states (4 atoms, 726 k-points, 4,000-point k-mesh for the density of states): 32 s on 4 vCPUs (Intel Xeon)."]}}